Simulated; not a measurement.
{"formula": "Ba5Sb2OS", "space_group": "P4/mmm", "property": "relaxed structure and formation energy", "method": {"name": "r²SCAN+rVV10", "program": "dft", "known_error": "On compounds with a large volume per atom in our tests, it missed measured formation enthalpies by 0.06 eV per atom and volumes by 1.7% on average. Its competing phases and elements may have used one too. Put on one zero, their energies agreed within 0.13 meV per atom in nine of ten, but about one magnetic run in fifty ended in another state."}, "notes": ["A learned potential took the relaxation's first steps, and DFT finished it. No distortion of lower symmetry was looked for, except any that an order of spins or orbitals brings, so the crystal may be unstable against one.", "The values with spin–orbit coupling rest on a further run, with no atom moved. All the others leave it out.", "The hull is built from a list of measured and predicted phases of these elements, in the same method. Most of those were relaxed by a learned potential and then loosely by DFT, which in a few left the potential's cell as it was.", "A label such as Ba1 counts that element's sites, in the structure's order.", "Our list of phases has no other structure of this formula, so none was compared.", "Without spin–orbit coupling, a narrow gap in r²SCAN+rVV10 of a compound of Sb, Te, Hg or Tl can be too wide as well as too narrow.", "With spin–orbit coupling a gap in r²SCAN+rVV10 is usually too narrow, so it needn't be nearer the real one than the gap without."], "structure": {"cell": {"a": 5.138, "c": 12.299}, "sites": [["Ba", "1a", 0, 0, 0], ["Ba", "2e", 0, 0.5, 0.5], ["Ba", "2h", 0.5, 0.5, 0.2454], ["Sb", "2g", 0, 0, 0.2904], ["O", "1d", 0.5, 0.5, 0.5], ["S", "1c", 0.5, 0.5, 0]], "relaxed_in": "r²SCAN+rVV10", "before_relaxation": {"source": "a calculated one from the Alexandria database", "space_group": "P4/mmm", "cell": {"a": 5.225, "c": 12.411}, "sites": [["Ba", "1a", 0, 0, 0], ["Ba", "2e", 0, 0.5, 0.5], ["Ba", "2h", 0.5, 0.5, 0.2443], ["Sb", "2g", 0, 0, 0.2902], ["O", "1d", 0.5, 0.5, 0.5], ["S", "1c", 0.5, 0.5, 0]]}}, "values": {"formation_energy_eV_per_atom": -1.886, "energy_above_hull_meV_per_atom": 69, "cohesive_energy_eV_per_atom": 4.4, "band_gap_eV": 0.85, "gap_is_direct": true, "least_direct_gap_eV": 0.85, "density_g_per_cm3": 5.0, "volume_Å3_per_atom": 36.08, "magnetic_order": "none", "formation_energy_with_spin_orbit_eV_per_atom": -1.887, "band_gap_with_spin_orbit_eV": 0.67, "least_direct_gap_with_spin_orbit_eV": 0.67, "dimensions_of_bonding": 3, "is_polar": false, "nearest_neighbours_Å": {"Ba–O": 2.57, "Ba–S": 3.02, "Ba–Sb": 3.57}, "neighbours": {"Ba1": "2 Sb at 3.57 Å and 4 S at 3.63 Å", "Ba2": "2 O at 2.57 Å (180° apart), 4 Ba at 3.63 Å and 4 Sb at 3.64 Å", "Ba3": "1 S at 3.02 Å, 1 O at 3.13 Å (S–Ba–O 180°) and 4 Sb at 3.68 Å", "Sb": "9 Ba (1 at 3.57, 4 at 3.64 and 4 at 3.68 Å)", "O": "6 Ba (4 at 2.57 and 2 at 3.13 Å) [OBa₆ octahedron, uneven bonds]", "S": "6 Ba (2 at 3.02 and 4 at 3.63 Å, the nearest two 180° apart) [SBa₆ octahedron, uneven bonds]"}, "lowest_mixture_of_other_formulas": [{"formula": "Ba4Sb2O", "space_group": "I4mm", "share_of_atoms": 0.778, "formation_energy_eV_per_atom": -1.814, "structure_is_by_analogy": true}, {"formula": "BaS", "space_group": "Fm-3m", "share_of_atoms": 0.222, "formation_energy_eV_per_atom": -2.448, "structure_is_from": "the Materials Project"}], "energy_above_that_mixture_meV_per_atom": 69}, "notes_on_the_results": {"notes": ["Through its 4 S, Ba1 shares edges with 4 Ba, and corners with 12 Ba (Ba–S–Ba 90 to 180°). Through its 2 O, Ba2 shares corners with 10 Ba (Ba–O–Ba 90 to 180°). Through its 1 O and 1 S, Ba3 shares corners with 10 Ba (Ba–O/S–Ba 90 to 180°). That count leaves out Sb.", "The formation energy is relative to bcc Ba, rhombohedral Sb, O₂ molecules and orthorhombic S₈.", "No moments survive from a start with parallel spins.", "The band gap is direct, at Γ."]}, "run_times": {"relaxation_and_ground_state": ["The learned potential PET-MAD, first guess at the structure, which DFT may not use (9 atoms): 14 s on 4 vCPUs (AMD EPYC).", "r²SCAN+rVV10 single point, 2 runs (9 atoms): 9 s (36 k-points) and 12 s (32 k-points, spin-polarised) on 4 vCPUs (AMD EPYC).", "r²SCAN+rVV10 relaxation (9 atoms, 64 k-points, 5 steps): 26 s on 4 vCPUs (AMD EPYC).", "r²SCAN+rVV10 relaxation (9 atoms, 150 k-points, 2 steps): 6 s on 16 vCPUs (AMD EPYC).", "r²SCAN+rVV10 single point with band energies (9 atoms, 72 k-points, bands at 63 k-points): 11 s on 16 vCPUs (AMD EPYC).", "r²SCAN+rVV10 single point with band energies (9 atoms, 72 k-points, bands at 3 k-points): 10 s on 4 vCPUs (AMD EPYC).", "r²SCAN+rVV10+SOC single point with band energies, 2 runs (9 atoms, 36 k-points): 11 s (bands at 9 k-points) and 13 s (with a search for the band edges over many further k-points) on 16 vCPUs (AMD EPYC).", "Together these used 16 vCPU-minutes."]}}